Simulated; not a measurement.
{"material": "amorphous Ca₀.₈La₀.₂O₁.₁ on Si", "family": "amorphous insulators on silicon, germanium and other cubic channels", "design": {"channel": "Si", "host": "Ca", "guest": "La", "share": 0.2, "nitrogen": 0}, "what": "one periodic stack of amorphous Ca₀.₈La₀.₂O₁.₁ and Si(001), with two interfaces", "formula": "Ca48La12O82Si88", "method": "A stack is periodic, with two abrupt interfaces on Si(001), and has no native oxide, interlayer, hydrogen or fixed charge. The insulator has just enough extra anions to take the electrons of the faces' cut bonds. The insulator was melted and quenched between the faces by the learned potential PET-MAD, with every mass set to 25 u, under restraints that keep the channel whole, its back bonds free of anions, the anions apart and the film unpolarised. Then r²SCAN relaxed it for up to about eight steps at one k-point, with the channel's inner planes held, and lined up the two sides by the potentials at their atoms. The insulator's edges are medians over 6 cells of the glass alone, which PET-MAD quenched and r²SCAN relaxed. They are from PBE0 with 1/ε∞ of exact exchange, in one snapshot of PET-MAD's zero-point and 300 K vibrations. The channel's edges are HSE06's at r²SCAN's lattice, with the valence edge raised as spin–orbit coupling raises r²SCAN's. The code is our DFT code, but for the channel's lattice and spin–orbit shift and the glass's ε∞, which are VASP's.", "check_against_measurements": {"summary": "This method failed its check, against internal photoemission from one group on 12 channels and photoemission from seven groups on silicon. Between channels, a change in the insulator's conduction edge over the channel's valence edge was 0.68 eV off (root mean square), where 0.5 was allowed and predicting no change gives 0.70. A change of insulator was 0.69 eV off for electrons, against 0.64, and 0.87 for holes, against 0.92. Without silica, both were about twice as far off as predicting no change. Against internal photoemission, the conduction edges of insulators other than silica lay 0.5 eV too low on silicon, on average, and 0.5 eV too high on germanium. Barriers for holes were 0.7 eV too high on average, and Al₂O₃'s and HfO₂'s on silicon 0.9 to 2.3 eV too high. Nine of the alloy channels weren't compared, SiGe among them. The channel's gap, which the barrier for electrons subtracts, is unchecked, as are the density, the permittivity and the bonds.", "properties": {}}, "caveats": ["The potential feels no long-range field, and it sets where the ions near the interface end up, and so the interface's dipole. Melting eight pairs again in r²SCAN moved their mean barriers by up to 0.7 eV, and the standard errors leave that out.", "A stack has a gap if r²SCAN gives it over 0.3 eV at its one k-point. The others are averaged in, and the mean is unsound if they are the majority.", "By our own rule, a cell is partly crystallised if its cations' strongest Bragg peak is over half a perfect crystal's. Glassy ones have 0.15 to 0.4 of it, and some lie between.", "The hybrid's gaps of these glasses can miss those of real films by about 2 eV either way. Silica's is 9.9 eV against a measured 8.9 (Afanas'ev and Stesmans, 2000)."], "this_stack": {"electron_barrier_ev": 0.953, "hole_barrier_ev": 2.607, "r2scan_gap_at_one_k_point_ev": 1.226}, "mean_of_all_stacks": {"electron_barrier_ev": 1.241, "hole_barrier_ev": 2.318, "percent_with_a_gap": 90.0}, "partly_crystallised": false, "strongest_bragg_peak_of_the_cations": 0.441, "mean_atom_of_the_channel_faces": {"bonds_to_insulator_anions": 2.062, "bonds_to_insulator_cations": 0.0, "bonds_along_the_face": 0.0, "share_with_under_four_bonds": 0.0}, "largest_force_left_ev_angstrom": 0.284, "quench_ps": 14.1, "structure_from_learned_potential": {"lattice_angstrom": [[10.88, 0.0, 0.0], [0.0, 10.88, 0.0], [0.0, 0.0, 35.609]], "sites_fractional": [["Si", 0.0275, 0.018, 0.3805], ["Si", 0.2334, 0.2253, 0.3801], ["Si", 0.9931, 0.4732, 0.3812], ["Si", 0.276, 0.7769, 0.3803], ["Si", 0.4851, 0.9798, 0.3776], ["Si", 0.7787, 0.2727, 0.3821], ["Si", 0.5233, 0.5193, 0.3834], ["Si", 0.7339, 0.7259, 0.3825], ["Si", 0.1296, 0.3692, 0.3423], ["Si", 0.3765, 0.1231, 0.3416], ["Si", 0.1311, 0.8773, 0.3419], ["Si", 0.3781, 0.6238, 0.3451], ["Si", 0.6285, 0.3748, 0.3449], ["Si", 0.8803, 0.1258, 0.3439], ["Si", 0.6311, 0.8702, 0.3429], ["Si", 0.8816, 0.622, 0.3448], ["Si", 0.0007, 0.2501, 0.3045], ["Si", 0.2516, 0.0012, 0.3036], ["Si", 0.001, 0.7506, 0.306], ["Si", 0.2522, 0.5012, 0.3062], ["Si", 0.5026, 0.2523, 0.3058], ["Si", 0.7525, 0.0014, 0.3059], ["Si", 0.5005, 0.7485, 0.3054], ["Si", 0.7518, 0.5009, 0.3059], ["Si", 0.125, 0.125, 0.2673], ["Si", 0.375, 0.375, 0.2673], ["Si", 0.125, 0.625, 0.2673], ["Si", 0.375, 0.875, 0.2673], ["Si", 0.625, 0.125, 0.2673], ["Si", 0.875, 0.375, 0.2673], ["Si", 0.625, 0.625, 0.2673], ["Si", 0.875, 0.875, 0.2673], ["Si", 0.0, 0.0, 0.2291], ["Si", 0.25, 0.25, 0.2291], ["Si", 0.0, 0.5, 0.2291], ["Si", 0.25, 0.75, 0.2291], ["Si", 0.5, 0.0, 0.2291], ["Si", 0.75, 0.25, 0.2291], ["Si", 0.5, 0.5, 0.2291], ["Si", 0.75, 0.75, 0.2291], ["Si", 0.125, 0.375, 0.191], ["Si", 0.375, 0.125, 0.191], ["Si", 0.125, 0.875, 0.191], ["Si", 0.375, 0.625, 0.191], ["Si", 0.625, 0.375, 0.191], ["Si", 0.875, 0.125, 0.191], ["Si", 0.625, 0.875, 0.191], ["Si", 0.875, 0.625, 0.191], ["Si", 0.0, 0.25, 0.1528], ["Si", 0.25, 0.0, 0.1528], ["Si", 0.0, 0.75, 0.1528], ["Si", 0.25, 0.5, 0.1528], ["Si", 0.5, 0.25, 0.1528], ["Si", 0.75, 0.0, 0.1528], ["Si", 0.5, 0.75, 0.1528], ["Si", 0.75, 0.5, 0.1528], ["Si", 0.125, 0.125, 0.1146], ["Si", 0.375, 0.375, 0.1146], ["Si", 0.125, 0.625, 0.1146], ["Si", 0.375, 0.875, 0.1146], ["Si", 0.625, 0.125, 0.1146], ["Si", 0.875, 0.375, 0.1146], ["Si", 0.625, 0.625, 0.1146], ["Si", 0.875, 0.875, 0.1146], ["Si", 0.9998, 0.0024, 0.0739], ["Si", 0.2522, 0.2476, 0.0728], ["Si", 0.0021, 0.498, 0.0762], ["Si", 0.2496, 0.7548, 0.0769], ["Si", 0.4937, 0.0039, 0.0736], ["Si", 0.7516, 0.251, 0.075], ["Si", 0.5009, 0.4989, 0.0748], ["Si", 0.7545, 0.7495, 0.0764], ["Si", 0.1366, 0.3879, 0.0356], ["Si", 0.3676, 0.1225, 0.0292], ["Si", 0.1265, 0.8731, 0.0368], ["Si", 0.3849, 0.6442, 0.0388], ["Si", 0.6292, 0.3746, 0.0352], ["Si", 0.8854, 0.1394, 0.034], ["Si", 0.6343, 0.8817, 0.0391], ["Si", 0.8738, 0.6179, 0.038], ["Si", 0.988, 0.3, 0.995], ["Si", 0.238, 0.981, 0.9895], ["Si", 0.0197, 0.7208, 0.0024], ["Si", 0.2506, 0.5417, 0.0], ["Si", 0.5211, 0.2408, 0.9938], ["Si", 0.7325, 0.0289, 0.0012], ["Si", 0.5451, 0.7315, 0.0007], ["Si", 0.75, 0.5054, 0.995], ["O", 0.4951, 0.867, 0.688], ["O", 0.3212, 0.1986, 0.8038], ["O", 0.0183, 0.7108, 0.4832], ["O", 0.036, 0.2817, 0.9504], ["La", 0.6727, 0.9919, 0.6918], ["Ca", 0.5204, 0.5236, 0.9406], ["O", 0.4867, 0.2112, 0.4849], ["O", 0.7381, 0.5269, 0.9475], ["O", 0.8095, 0.7621, 0.8279], ["O", 0.3633, 0.6475, 0.4911], ["O", 0.5051, 0.2904, 0.9507], ["Ca", 0.1353, 0.8504, 0.6195], ["Ca", 0.9669, 0.5027, 0.6109], ["O", 0.692, 0.9549, 0.6213], ["La", 0.5779, 0.2482, 0.56], ["Ca", 0.2479, 0.3856, 0.5712], ["O", 0.7831, 0.1649, 0.5542], ["Ca", 0.5109, 0.1729, 0.7689], ["La", 0.9563, 0.97, 0.8408], ["Ca", 0.0068, 0.7355, 0.4213], ["O", 0.6209, 0.1236, 0.9866], ["O", 0.48, 0.8708, 0.8228], ["O", 0.4141, 0.0824, 0.8877], ["O", 0.6125, 0.2839, 0.6217], ["La", 0.497, 0.0019, 0.4851], ["Ca", 0.9782, 0.6162, 0.8429], ["La", 0.4478, 0.8649, 0.9081], ["Ca", 0.108, 0.5113, 0.7558], ["O", 0.9163, 0.4774, 0.6744], ["O", 0.1287, 0.123, 0.3931], ["O", 0.9161, 0.167, 0.8136], ["O", 0.4751, 0.4662, 0.4231], ["Ca", 0.1242, 0.809, 0.9242], ["Ca", 0.2192, 0.8012, 0.4864], ["O", 0.4926, 0.6152, 0.879], ["O", 0.5439, 0.0395, 0.4151], ["O", 0.2483, 0.3586, 0.8822], ["La", 0.0998, 0.3004, 0.8323], ["O", 0.2922, 0.9617, 0.7575], ["La", 0.2823, 0.9782, 0.8303], ["Ca", 0.3083, 0.9775, 0.6882], ["Ca", 0.4796, 0.8662, 0.7592], ["O", 0.5988, 0.209, 0.826], ["O", 0.7286, 0.9922, 0.4834], ["O", 0.6538, 0.9212, 0.8897], ["O", 0.5119, 0.012, 0.5497], ["O", 0.288, 0.0012, 0.4888], ["O", 0.6097, 0.7028, 0.7618], ["O", 0.9834, 0.7094, 0.6195], ["Ca", 0.626, 0.1153, 0.9214], ["O", 0.4417, 0.6915, 0.6112], ["Ca", 0.5063, 0.2534, 0.425], ["Ca", 0.7596, 0.0015, 0.4219], ["La", 0.0757, 0.3414, 0.6809], ["O", 0.9276, 0.4189, 0.8597], ["O", 0.2312, 0.4102, 0.4902], ["Ca", 0.8595, 0.3817, 0.9214], ["O", 0.5412, 0.4878, 0.6733], ["O", 0.2749, 0.8118, 0.8777], ["Ca", 0.9738, 0.2638, 0.5528], ["O", 0.1518, 0.5196, 0.816], ["Ca", 0.905, 0.1614, 0.7516], ["Ca", 0.587, 0.6735, 0.6993], ["Ca", 0.3389, 0.6609, 0.5568], ["O", 0.1676, 0.5301, 0.6948], ["O", 0.13, 0.6264, 0.9843], ["Ca", 0.5474, 0.5168, 0.6107], ["Ca", 0.9962, 0.9951, 0.6836], ["Ca", 0.7793, 0.2263, 0.4887], ["O", 0.9465, 0.9016, 0.9003], ["La", 0.282, 0.6038, 0.8611], ["O", 0.3147, 0.8908, 0.9615], ["O", 0.0718, 0.3032, 0.7518], ["O", 0.2939, 0.2772, 0.4179], ["Ca", 0.6048, 0.7005, 0.8298], ["Ca", 0.0282, 0.4754, 0.4862], ["Ca", 0.2877, 0.0065, 0.5554], ["Ca", 0.2383, 0.1672, 0.7453], ["O", 0.7768, 0.9818, 0.9598], ["O", 0.216, 0.7336, 0.4194], ["Ca", 0.0318, 0.6932, 0.5548], ["O", 0.9688, 0.9519, 0.4166], ["O", 0.1374, 0.8409, 0.6847], ["Ca", 0.4851, 0.8889, 0.6199], ["Ca", 0.2876, 0.5648, 0.6458], ["La", 0.7819, 0.7952, 0.927], ["Ca", 0.2781, 0.5365, 0.4417], ["O", 0.7708, 0.7915, 0.6896], ["O", 0.1245, 0.1029, 0.8652], ["O", 0.9868, 0.6749, 0.7507], ["O", 0.6288, 0.6233, 0.3909], ["O", 0.7284, 0.2179, 0.4215], ["La", 0.8137, 0.7898, 0.761], ["Ca", 0.7354, 0.4006, 0.6613], ["Ca", 0.1193, 0.845, 0.7527], ["O", 0.6699, 0.3896, 0.515], ["Ca", 0.2414, 0.1653, 0.9168], ["O", 0.9565, 0.4864, 0.5449], ["La", 0.1942, 0.2055, 0.4822], ["O", 0.3152, 0.5037, 0.9603], ["O", 0.1509, 0.1316, 0.6869], ["Ca", 0.7828, 0.2774, 0.8443], ["O", 0.8744, 0.3957, 0.9862], ["O", 0.2729, 0.3494, 0.635], ["O", 0.8012, 0.7658, 0.5461], ["O", 0.9916, 0.2918, 0.6159], ["O", 0.9446, 0.962, 0.7463], ["O", 0.1017, 0.6214, 0.8942], ["Ca", 0.631, 0.0024, 0.8314], ["Ca", 0.4231, 0.2611, 0.855], ["Ca", 0.1613, 0.1512, 0.621], ["O", 0.5523, 0.758, 0.9554], ["O", 0.0033, 0.012, 0.6197], ["O", 0.9858, 0.267, 0.4879], ["O", 0.748, 0.5464, 0.6081], ["O", 0.8813, 0.378, 0.3915], ["O", 0.4458, 0.4379, 0.5594], ["O", 0.6196, 0.6013, 0.0011], ["Ca", 0.7916, 0.7596, 0.622], ["O", 0.959, 0.774, 0.9644], ["Ca", 0.8378, 0.1367, 0.621], ["O", 0.8261, 0.1497, 0.6866], ["Ca", 0.7629, 0.5484, 0.5459], ["O", 0.4293, 0.1648, 0.7118], ["Ca", 0.8378, 0.8134, 0.4878], ["Ca", 0.001, 0.6681, 0.6858], ["Ca", 0.7201, 0.9638, 0.5564], ["Ca", 0.4471, 0.2961, 0.665], ["O", 0.3045, 0.9913, 0.6202], ["O", 0.7964, 0.1999, 0.902], ["Ca", 0.1427, 0.4586, 0.9295], ["O", 0.7865, 0.7785, 0.4218], ["O", 0.1841, 0.1925, 0.5511], ["O", 0.1406, 0.0449, 0.9601], ["O", 0.0548, 0.5242, 0.4193], ["Ca", 0.9477, 0.0796, 0.9354], ["O", 0.3832, 0.8774, 0.3906], ["O", 0.6398, 0.0052, 0.7599], ["O", 0.1848, 0.5706, 0.5889], ["O", 0.1069, 0.8644, 0.8156], ["Ca", 0.4695, 0.4532, 0.4977], ["O", 0.1997, 0.819, 0.5505]]}, "structure_after_r2scan": {"lattice_angstrom": [[10.88, 0.0, 0.0], [0.0, 10.88, 0.0], [0.0, 0.0, 35.609]], "sites_fractional": [["Si", 0.0244, 0.0172, 0.3834], ["Si", 0.2283, 0.2241, 0.3827], ["Si", 0.9872, 0.4704, 0.383], ["Si", 0.2739, 0.7734, 0.3827], ["Si", 0.4796, 0.9751, 0.3792], ["Si", 0.7755, 0.2714, 0.3835], ["Si", 0.5208, 0.5186, 0.3857], ["Si", 0.7292, 0.7229, 0.3843], ["Si", 0.1265, 0.3681, 0.344], ["Si", 0.3726, 0.1218, 0.3435], ["Si", 0.129, 0.8763, 0.3442], ["Si", 0.3766, 0.6226, 0.3465], ["Si", 0.6261, 0.375, 0.3461], ["Si", 0.8787, 0.1245, 0.3453], ["Si", 0.6275, 0.8678, 0.3442], ["Si", 0.8776, 0.6205, 0.346], ["Si", 0.9995, 0.2486, 0.3052], ["Si", 0.2494, 0.9994, 0.3045], ["Si", 0.9997, 0.7496, 0.3068], ["Si", 0.2506, 0.4995, 0.3068], ["Si", 0.5006, 0.2505, 0.3066], ["Si", 0.7508, 0.9995, 0.3067], ["Si", 0.4985, 0.7464, 0.3058], ["Si", 0.75, 0.4995, 0.3063], ["Si", 0.125, 0.125, 0.2673], ["Si", 0.375, 0.375, 0.2673], ["Si", 0.125, 0.625, 0.2673], ["Si", 0.375, 0.875, 0.2673], ["Si", 0.625, 0.125, 0.2673], ["Si", 0.875, 0.375, 0.2673], ["Si", 0.625, 0.625, 0.2673], ["Si", 0.875, 0.875, 0.2673], ["Si", 0.0, 0.0, 0.2291], ["Si", 0.25, 0.25, 0.2291], ["Si", 0.0, 0.5, 0.2291], ["Si", 0.25, 0.75, 0.2291], ["Si", 0.5, 0.0, 0.2291], ["Si", 0.75, 0.25, 0.2291], ["Si", 0.5, 0.5, 0.2291], ["Si", 0.75, 0.75, 0.2291], ["Si", 0.125, 0.375, 0.191], ["Si", 0.375, 0.125, 0.191], ["Si", 0.125, 0.875, 0.191], ["Si", 0.375, 0.625, 0.191], ["Si", 0.625, 0.375, 0.191], ["Si", 0.875, 0.125, 0.191], ["Si", 0.625, 0.875, 0.191], ["Si", 0.875, 0.625, 0.191], ["Si", 0.0, 0.25, 0.1528], ["Si", 0.25, 0.0, 0.1528], ["Si", 0.0, 0.75, 0.1528], ["Si", 0.25, 0.5, 0.1528], ["Si", 0.5, 0.25, 0.1528], ["Si", 0.75, 0.0, 0.1528], ["Si", 0.5, 0.75, 0.1528], ["Si", 0.75, 0.5, 0.1528], ["Si", 0.125, 0.125, 0.1146], ["Si", 0.375, 0.375, 0.1146], ["Si", 0.125, 0.625, 0.1146], ["Si", 0.375, 0.875, 0.1146], ["Si", 0.625, 0.125, 0.1146], ["Si", 0.875, 0.375, 0.1146], ["Si", 0.625, 0.625, 0.1146], ["Si", 0.875, 0.875, 0.1146], ["Si", 0.999, 0.0032, 0.0746], ["Si", 0.2503, 0.2484, 0.0737], ["Si", 0.0011, 0.4978, 0.0769], ["Si", 0.2477, 0.7556, 0.0775], ["Si", 0.4917, 0.005, 0.0742], ["Si", 0.7511, 0.2507, 0.0757], ["Si", 0.4998, 0.4994, 0.0757], ["Si", 0.7525, 0.7505, 0.0771], ["Si", 0.1333, 0.3863, 0.0364], ["Si", 0.3631, 0.1236, 0.0305], ["Si", 0.1232, 0.8736, 0.0378], ["Si", 0.3812, 0.6419, 0.0402], ["Si", 0.6263, 0.3739, 0.0372], ["Si", 0.8848, 0.1394, 0.0347], ["Si", 0.6314, 0.882, 0.04], ["Si", 0.8696, 0.6159, 0.04], ["Si", 0.9838, 0.3006, 0.996], ["Si", 0.2343, 0.9826, 0.9914], ["Si", 0.014, 0.7201, 0.0052], ["Si", 0.2442, 0.5405, 0.002], ["Si", 0.5179, 0.2403, 0.997], ["Si", 0.7309, 0.0297, 0.003], ["Si", 0.5416, 0.7291, 0.0031], ["Si", 0.7454, 0.5034, 0.9974], ["O", 0.4844, 0.8467, 0.6901], ["O", 0.297, 0.1935, 0.8031], ["O", 0.0108, 0.706, 0.485], ["O", 0.0296, 0.2821, 0.9514], ["La", 0.6427, 0.0, 0.6887], ["Ca", 0.5096, 0.5249, 0.9409], ["O", 0.5009, 0.2101, 0.4856], ["O", 0.7287, 0.526, 0.9503], ["O", 0.8094, 0.7597, 0.8287], ["O", 0.3483, 0.6305, 0.4938], ["O", 0.5003, 0.291, 0.9542], ["Ca", 0.1284, 0.8391, 0.6215], ["Ca", 0.9607, 0.4969, 0.6117], ["O", 0.677, 0.9459, 0.621], ["La", 0.5674, 0.2394, 0.5608], ["Ca", 0.2313, 0.3745, 0.569], ["O", 0.7702, 0.1553, 0.5568], ["Ca", 0.4768, 0.1459, 0.7663], ["La", 0.9668, 0.9369, 0.8392], ["Ca", 0.0032, 0.7328, 0.4217], ["O", 0.6176, 0.1234, 0.9898], ["O", 0.4764, 0.8668, 0.8232], ["O", 0.4103, 0.0824, 0.8868], ["O", 0.6001, 0.2761, 0.6229], ["La", 0.4875, 0.0026, 0.4845], ["Ca", 0.9652, 0.602, 0.8419], ["La", 0.4462, 0.8583, 0.9093], ["Ca", 0.0702, 0.4919, 0.7562], ["O", 0.902, 0.4677, 0.6777], ["O", 0.1243, 0.1228, 0.3978], ["O", 0.8447, 0.0996, 0.82], ["O", 0.4696, 0.4624, 0.4251], ["Ca", 0.1162, 0.8064, 0.9282], ["Ca", 0.2132, 0.7919, 0.4867], ["O", 0.4705, 0.6318, 0.8798], ["O", 0.5395, 0.0365, 0.4166], ["O", 0.238, 0.3336, 0.8829], ["La", 0.0967, 0.2984, 0.8339], ["O", 0.2993, 0.9618, 0.7586], ["La", 0.2877, 0.9772, 0.831], ["Ca", 0.3053, 0.9724, 0.6889], ["Ca", 0.4796, 0.8525, 0.7586], ["O", 0.5816, 0.2055, 0.8209], ["O", 0.7172, 0.9868, 0.4852], ["O", 0.6476, 0.9204, 0.8917], ["O", 0.4973, 0.005, 0.5509], ["O", 0.2762, 0.9967, 0.4905], ["O", 0.609, 0.6923, 0.7638], ["O", 0.9747, 0.7009, 0.6216], ["Ca", 0.6131, 0.1154, 0.9238], ["O", 0.4239, 0.6805, 0.6119], ["Ca", 0.5004, 0.2499, 0.4237], ["Ca", 0.7539, 0.9987, 0.4224], ["La", 0.0575, 0.3257, 0.6811], ["O", 0.9144, 0.4083, 0.8596], ["O", 0.2083, 0.3958, 0.4935], ["Ca", 0.8523, 0.3847, 0.9228], ["O", 0.5251, 0.479, 0.6734], ["O", 0.2604, 0.8347, 0.8835], ["Ca", 0.9544, 0.2601, 0.5536], ["O", 0.1355, 0.5089, 0.8148], ["Ca", 0.8572, 0.1337, 0.7575], ["Ca", 0.5858, 0.6639, 0.6986], ["Ca", 0.321, 0.6464, 0.558], ["O", 0.1513, 0.5115, 0.6977], ["O", 0.1262, 0.6288, 0.9872], ["Ca", 0.5328, 0.5098, 0.6104], ["Ca", 0.9889, 0.9842, 0.6874], ["Ca", 0.7561, 0.222, 0.4886], ["O", 0.943, 0.8973, 0.9014], ["La", 0.2594, 0.649, 0.8514], ["O", 0.3204, 0.8969, 0.9649], ["O", 0.0267, 0.2824, 0.7623], ["O", 0.286, 0.2768, 0.4213], ["Ca", 0.6008, 0.7017, 0.8311], ["Ca", 0.0105, 0.4688, 0.4867], ["Ca", 0.2748, 0.9984, 0.5552], ["Ca", 0.1634, 0.1267, 0.7535], ["O", 0.7743, 0.9839, 0.9614], ["O", 0.2132, 0.7253, 0.4216], ["Ca", 0.0189, 0.6891, 0.5544], ["O", 0.966, 0.9524, 0.4202], ["O", 0.1325, 0.8292, 0.6875], ["Ca", 0.4711, 0.8773, 0.6173], ["Ca", 0.2741, 0.547, 0.6477], ["La", 0.777, 0.7962, 0.9281], ["Ca", 0.2661, 0.5212, 0.4427], ["O", 0.7724, 0.7825, 0.6919], ["O", 0.1141, 0.0917, 0.862], ["O", 0.9734, 0.6712, 0.7521], ["O", 0.6252, 0.6217, 0.3963], ["O", 0.7211, 0.2152, 0.4224], ["La", 0.8042, 0.7917, 0.7592], ["Ca", 0.7228, 0.3987, 0.6591], ["Ca", 0.1295, 0.8188, 0.7532], ["O", 0.6615, 0.3894, 0.5193], ["Ca", 0.2341, 0.1477, 0.9152], ["O", 0.944, 0.4816, 0.547], ["La", 0.1665, 0.1948, 0.4813], ["O", 0.3099, 0.5012, 0.9628], ["O", 0.1467, 0.1244, 0.6911], ["Ca", 0.7676, 0.2641, 0.8454], ["O", 0.8693, 0.3957, 0.9884], ["O", 0.2546, 0.3337, 0.6361], ["O", 0.7962, 0.7617, 0.5474], ["O", 0.9729, 0.2818, 0.6186], ["O", 0.9823, 0.97, 0.7558], ["O", 0.1002, 0.6214, 0.8923], ["Ca", 0.6438, 0.0045, 0.8302], ["Ca", 0.413, 0.2602, 0.8526], ["Ca", 0.1497, 0.1408, 0.6209], ["O", 0.5469, 0.7483, 0.9574], ["O", 0.9948, 0.9991, 0.6243], ["O", 0.964, 0.2607, 0.4897], ["O", 0.7346, 0.5466, 0.6104], ["O", 0.8775, 0.375, 0.3957], ["O", 0.4296, 0.4251, 0.5607], ["O", 0.6185, 0.6013, 0.0061], ["Ca", 0.7857, 0.759, 0.6225], ["O", 0.9495, 0.7693, 0.9673], ["Ca", 0.8293, 0.1206, 0.6223], ["O", 0.8221, 0.126, 0.6905], ["Ca", 0.7528, 0.5482, 0.5477], ["O", 0.4714, 0.13, 0.7035], ["Ca", 0.8305, 0.8098, 0.4878], ["Ca", 0.9861, 0.6588, 0.6867], ["Ca", 0.7056, 0.9564, 0.5552], ["Ca", 0.4368, 0.285, 0.6638], ["O", 0.2934, 0.9829, 0.6218], ["O", 0.7796, 0.2069, 0.9052], ["Ca", 0.1515, 0.4535, 0.9261], ["O", 0.7841, 0.7775, 0.4235], ["O", 0.162, 0.18, 0.5527], ["O", 0.132, 0.0378, 0.9616], ["O", 0.048, 0.521, 0.4216], ["Ca", 0.9381, 0.0815, 0.9332], ["O", 0.3787, 0.8751, 0.3952], ["O", 0.6459, 0.989, 0.7594], ["O", 0.1697, 0.5563, 0.5914], ["O", 0.1405, 0.8124, 0.8169], ["Ca", 0.464, 0.4442, 0.4985], ["O", 0.1895, 0.8096, 0.5525]]}, "definitions": "The barrier for holes is the channel's valence edge less the insulator's, and that for electrons is the insulator's conduction edge less the channel's. By our own rule, the glass's valence edge passes over one filled level for every 20 anions, which in oxides usually puts it 0.2 to 0.7 eV under the highest, and with nitrogen can put it further. Its conduction edge passes over up to as many empty levels that are spread over fewer than ten atoms.", "run_times": ["r²SCAN and HSE06 on the channel's crystal in our DFT code (8 atoms): 26 s on 16 vCPUs (Intel Xeon).", "melt, quench and vibrations of the glass with PET-MAD, 6 runs (105 atoms): 1,251 to 3,013 s each on 4 vCPUs (AMD EPYC, Intel Xeon).", "r²SCAN relaxation of the glass in our DFT code, 6 runs (105 atoms): 116 to 1,186 s each on 16 vCPUs (AMD EPYC, Intel Xeon).", "levels of the glass in our DFT code, once with HSE06 and twice with dielectric-dependent PBE0, 6 runs (105 atoms): 296 to 961 s each on 16 vCPUs (AMD EPYC, Intel Xeon).", "melt and quench of the insulator on the channel with PET-MAD, 10 runs (230 atoms): 523 to 1,324 s each on 16 vCPUs (AMD EPYC, Intel Xeon).", "r²SCAN relaxation of the stack in our DFT code, 10 runs (230 atoms): 202 to 426 s each on 16 vCPUs (AMD EPYC, Intel Xeon)."]}